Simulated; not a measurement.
{"formula": "In2S3", "space_group": "Pbam", "property": "effective masses", "method": {"name": "r²SCAN+rVV10 without spin–orbit coupling or phonons, as the bare bands' conductivity masses, averaged over each edge's carriers at 300 K", "program": "The DFT code and BoltzTraP2 26.3.1", "known_error": "In our tests against HSE06 with spin–orbit coupling, r²SCAN's mean masses were 8% off for the electrons of 12 semiconductors and 13% off for the holes of nine, which were mostly too light."}, "notes": ["The layers lie in the bc plane.", "A carrier's mass is the harmonic mean over directions.", "The distance to the next band is the least at one k-point, among the states within 0.1 eV of the edge.", "Coordinates of k are in the reciprocal axes of the conventional cell.", "The remaining notes are on the crystal's structure and ground state.", "The gap in r²SCAN+rVV10 is typically 20 to 30% too narrow, by our tests."], "caution": "Some of these results are doubtful; see the notes after them.", "values": {"electron_mass_mₑ": 0.21, "electron_masses_by_direction_mₑ": {"along c": 0.18, "along b": 0.21, "along a": 0.24}, "electron_mass_within_layers_mₑ": 0.19, "electron_density_of_states_mass_mₑ": 0.2, "effective_density_of_conduction_states_at_300_K_per_cm3": 2.2e+18, "conduction_bottom_at": "Γ", "distance_to_the_next_conduction_band_eV": 1.02, "hole_mass_mₑ": 1.1, "hole_masses_by_direction_mₑ": {"along a": 0.6, "along b": 1.6, "along c": 1.9}, "hole_mass_within_layers_mₑ": 1.8, "hole_density_of_states_mass_mₑ": 2.0, "effective_density_of_valence_states_at_300_K_per_cm3": 7.3e+19, "valence_top_at": "near k = (0, 0, 0.14)", "distance_to_the_next_valence_band_eV": 0.0}, "structure": {"cell": {"a": 9.534, "b": 13.2, "c": 3.796}, "sites": [["In", "4g", 0.2414, 0.2411, 0], ["In", "4h", 0.2211, 0.9633, 0.5], ["S", "4g", 0.0726, 0.8804, 0], ["S", "4g", 0.1661, 0.5695, 0], ["S", "4h", 0.1061, 0.3119, 0.5]], "relaxed_in": "r²SCAN+rVV10", "starting_structure": "a calculated one from the Open Quantum Materials Database"}, "ground_state": {"method": "r²SCAN+rVV10", "program": "dft", "energy_above_hull_meV_per_atom": 73, "magnetic_order": "none"}, "notes_on_the_results": {"notes": ["HSE06 puts the valence top at Γ, so the holes' masses may differ from these.", "The remaining notes are on the crystal's structure and ground state.", "The crystal's relaxation began in space group P2_1/c with 20 atoms in the primitive cell, and ended within 0.03 Å of the higher symmetry of space group Pbam.", "The crystal lies 73 meV per atom above another structure of this formula, a measured one (COD 4000813) in space group I4_1/amd."]}, "run_times": {"this_property": ["r²SCAN+rVV10 single point with band energies, 6 runs (20 atoms, 20 k-points): from 8 s (bands at 40 k-points) to 93 s (bands at 320 k-points) on 16 vCPUs, summing to 3.5 min.", "r²SCAN+rVV10 single point with band energies (20 atoms, 20 k-points, bands at 1 k-point): 16 s on 4 vCPUs (Intel Xeon).", "BoltzTraP2, band interpolation and Boltzmann transport (20 atoms, 7 bands, 769 irreducible k-points): 21 s on 4 vCPUs (AMD EPYC).", "Together these used 59 vCPU-minutes."]}}